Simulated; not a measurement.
{"step": "NH3* → NH2* + H*", "face": "Ir(111)", "about": "Part of a network of reactions for the thermal atomic layer deposition of Ir on itself. The slab was cut from the crystal at rev-vdW-DF2's lattice (a = 3.859 Å), and is 11.1 Å thick, with its lowest 67% of atoms held. In rev-vdW-DF2's tests of this slab with Cl, CO and an adatom, a finer k-mesh than the energies' moved an energy of adsorption by up to 0.02 eV (1.0%), a wider cell (where the site was the same) by 0.05 eV (2.3%), and more held layers by 0.06 eV (2.9%), where the percentages are of those energies' mean size.", "method": "Plane-wave PAW DFT in our DFT code. rev-vdW-DF2 made the structures and vibrations, from starts that learned potentials proposed, and r²SCAN+rVV10, optB88-vdW and RPBE are single points on those structures. optB88-vdW is close kin to rev-vdW-DF2, so their agreement shows little, and RPBE has no dispersion, so it binds large fragments too weakly. A star marks what is adsorbed. Each fragment is alone in its cell on a clean face, where a film that grows is crowded and rough. Energies are electronic, with no zero-point energy unless they say so. The slab is Ir96, with its lowest 64 atoms held, in a cell of 1.03 nm² by 27.5 Å, with a dipole correction. Its k-mesh is 2×2 shifted for structures and 3×3 shifted for energies, which are extrapolated from a Gaussian smearing of 0.2 eV. Each energy had a search for lower electronic states. rev-vdW-DF2's also tested for a magnet, and the other methods have spin only where it found one. Wavenumbers are with the slab held still, so by the reduced mass the stretch of a bond to one of its atoms is too low, by up to about half where that atom is much the lighter. Reactants and products are each at their lowest found, and apart, from runs that aren't among those timed here. Free molecules and solids were relaxed in rev-vdW-DF2 too, in cells and meshes of their own, and each method has one cutoff for them and the slab. Atoms count as bonded within 1.22 times the sum of their covalent radii plus 0.1 Å, and hollows of different stacking aren't told apart.", "search": "The learned potential PET-MAD began 18 scans and 40 guesses with the bonds half made, and refined the lowest, which it also tried at 24 other places. Another learned potential climbed from 32 copies of the lowest tops. DFT tried 1 of the lowest paths, and a lower one may exist. Moves between sites and conformers are taken to be faster than the step. One calculator jumped between all these structures, which is the likely cause of any warning on its trajectory's energy.", "known_errors": ["Against 15 barriers of small molecules on Ru, Rh, Ir and NiAl, derived from measurements (three are those of functionals that match molecular beams, one of them RPBE), the mean absolute error was 0.41 eV (46% of the mean size) in rev-vdW-DF2, 0.50 (55%) in r²SCAN+rVV10, 0.35 (39%) in optB88-vdW and 0.16 (18%) in RPBE. On average rev-vdW-DF2 put the 7 from the gas 0.56 eV (77%) too low, the 5 splittings on the surface 0.29 eV (31%) too low and the 3 recombinations 0.28 eV (22%) too high. In rev-vdW-DF2, 29 differences between them of over 0.2 eV (0.87 on average) were 58% off, and 86% had the right sign. So rev-vdW-DF2 missed our pass mark (0.2 eV and 25%, with differences under 50% off and 85% right in sign). RPBE met it. Trends between faces are barely tested. No measured case had a halogen, a precursor or a large ligand, or was on Mo or a silicide.", "A random 162 steps were searched again on PET-MAD alone, about three times as hard and from another seed. In rev-vdW-DF2 its top was over 0.1 eV lower (about 14% of a typical barrier) in 24, and that much higher in 11. Only 10 of the lower ones were converged saddles that lead to the products, and those were at most 0.5 eV lower.", "As a test of the program alone, VASP made r²SCAN+rVV10 single points on the same structures for 1099 steps of smaller fragments without spin. Its barriers differed from our DFT code's by a mean 0.004 eV (0.6% of their mean size), and by at most 0.03."], "outcome": "The top is a saddle that was converged on DFT's forces, with a negative curvature along its mode. DFT relaxations from its two sides gave the structures before and after it. Those could stop at 0.05 eV/Å, so either may be a shelf and no true minimum.", "top_above_the_reactants_eV": {"rev-vdW-DF2": 1.32, "r²SCAN+rVV10": 1.41, "optB88-vdW": 1.33, "RPBE": 1.38, "range": "0.09 eV, 7% of their mean size (0.09 eV without RPBE)"}, "top_above_the_free_molecule_eV": {"rev-vdW-DF2": 0.01, "r²SCAN+rVV10": -0.07, "optB88-vdW": 0.05, "RPBE": 0.64, "range": "0.71 eV, 369% of their mean size (0.12 eV without RPBE)", "signs": "differ"}, "reaction_energy_eV": {"rev-vdW-DF2": 0.3, "r²SCAN+rVV10": 0.25, "optB88-vdW": 0.33, "RPBE": 0.44, "range": "0.19 eV, 58% of their mean size (0.08 eV without RPBE)", "signs": "agree"}, "rates": {"about": "By transition-state theory, at kT/h over the highest in free energy of the top and the two sides, with no tunnelling, diffusion or count of equivalent paths. Where two fragments meet, a constant is per site, and is to be multiplied by both coverages. The adsorbate's atoms vibrate harmonically on a rigid slab, with imaginary modes and those under 50 cm⁻¹ raised to that, which understates the entropy of what is loosely bound.", "°C": [200, 300, 400], "forward": {"rev-vdW-DF2_zero_point_change_to_the_top_eV": -0.24, "rev-vdW-DF2_prefactor_over_the_top_at_300_°C_per_s": "1.8e+12", "log10_rate_constant_per_s": {"rev-vdW-DF2": [0.7, 2.7, 4.2], "r²SCAN+rVV10": [-0.3, 2.0, 3.6], "optB88-vdW": [0.5, 2.6, 4.1], "RPBE": [0.0, 2.2, 3.8], "range": [1.0, 0.7, 0.6], "range_without_RPBE": [1.0, 0.7, 0.6]}}, "backward": {"rev-vdW-DF2_zero_point_change_to_the_top_eV": -0.11, "rev-vdW-DF2_prefactor_over_the_top_at_300_°C_per_s": "1.9e+13", "log10_rate_constant_per_s": {"rev-vdW-DF2": [3.5, 5.3, 6.5], "r²SCAN+rVV10": [2.0, 4.0, 5.5], "optB88-vdW": [3.7, 5.4, 6.7], "RPBE": [4.3, 5.9, 7.1], "range": [2.3, 1.9, 1.6], "range_without_RPBE": [1.7, 1.4, 1.2]}}, "from_the_gas": {"about": "Of an ideal gas that is trapped at every collision, and then either leaves or takes this step, on 15 sites a nm².", "collisions_per_site_and_s_at_10_Pa": [20000.0, 18000.0, 16000.0], "log10_chance_per_collision": {"rev-vdW-DF2": [-2.1, -2.2, -2.2], "r²SCAN+rVV10": [-1.3, -1.5, -1.6], "optB88-vdW": [-2.5, -2.5, -2.5], "RPBE": [-8.8, -7.7, -6.9], "range": [7.5, 6.2, 5.3], "range_without_RPBE": [1.2, 1.0, 0.9]}}}, "in_rev-vdW-DF2": {"apart": {"NH3*": "N to 1 Ir", "H*": "H to 1 Ir", "NH2*": "N to 2 Ir"}, "along_the_path": {"before": {"eV_against_the_top_on_the_structures_mesh": -1.32, "parting_N1–H4_Å": 1.02, "bonded": "N to 1 Ir"}, "top": {"eV_against_the_top_on_the_structures_mesh": 0.0, "parting_N1–H4_Å": 1.66, "bonded": "N to 1 Ir; H to 1 Ir"}, "after": {"eV_against_the_top_on_the_structures_mesh": -0.41, "parting_N1–H4_Å": 3.06, "bonded": "N to 1 Ir; H to 1 Ir"}}, "at_the_top": {"bonds_to_the_slab_Å": {"N1–Ir(s)": [2.02], "H4–Ir(s)": [1.7]}, "own_bonds_Å": {"N1–H2": 1.02, "N1–H3": 1.02}, "bader_charge_e": -0.08, "bader_charges_e": {"N1": -0.95, "H2": 0.38, "H3": 0.38, "H4": 0.11}, "work_function_eV": {"clean": 5.75, "with_it": 5.22}, "d_band_centre_of_the_bonded_atoms_when_clean_eV": -2.13, "largest_move_of_a_slab_atom_Å": 0.11, "wavenumbers_cm-1": "828i 147 257 270 483 576 668 789 1296 1458 3355 3480", "structure_Å": "N1 0.00 0.00 2.09; H2 0.85 -0.24 2.60; H3 -0.61 0.62 2.62; H4 -0.79 -1.38 1.59; Ir(s) 0.19 0.36 0.10; Ir(s) -1.21 -2.01 0.07"}}, "notes": ["No barrier was sought between the gas and its adsorbed state."], "run_times": ["a search for a fragment's poses with the learned potential PET-MAD (100 atoms): 77 s on 16 vCPUs (AMD EPYC).", "a search for a step's saddles with the learned potential PET-MAD (100 atoms): 969 s on 16 vCPUs (AMD EPYC).", "rev-vdW-DF2 search for a saddle and its ends in our DFT code, with the learned potential PET-MAD choosing the steps (100 atoms): 522 s on 16 vCPUs (AMD EPYC).", "rev-vdW-DF2 relaxation of a slab in our DFT code (96 atoms): 58 s on 16 vCPUs (AMD EPYC).", "rev-vdW-DF2 single point on a slab in our DFT code, with a search for lower electronic states, 3 runs (96 to 100 atoms): 30 to 457 s each on 16 vCPUs (AMD EPYC).", "r²SCAN+rVV10 single point on a slab in our DFT code, with a search for lower electronic states, 2 runs (96 to 100 atoms): 191 to 206 s each on 16 vCPUs (AMD EPYC).", "optB88-vdW single point on a slab in our DFT code, with a search for lower electronic states, 2 runs (96 to 100 atoms): 52 to 63 s each on 16 vCPUs (AMD EPYC).", "RPBE single point on a slab in our DFT code, with a search for lower electronic states, 2 runs (96 to 100 atoms): 39 to 52 s each on 16 vCPUs (AMD EPYC).", "searches for saddles and their ends with a learned potential, and not DFT (100 atoms): 14 s on one shared H100.", "rev-vdW-DF2 force constants of an adsorbate by finite differences in our DFT code (100 atoms): 543 s on 16 vCPUs (AMD EPYC)."]}